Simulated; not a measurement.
{"formula": "NaAl(SeO4)2", "space_group": "C2/m", "property": "Bader charges", "method": {"name": "r²SCAN, with Bader's analysis of the density", "program": "our DFT code", "known_error": "In our tests on over 100 crystals, our DFT code's and VASP's mean charges of an element differed by 0.01 e in the median, and by about 0.3 e at most, in perchlorates, where our DFT code's match a calculation with all the electrons."}, "notes": ["Sites are numbered by element in the order of the structure's list, and are given only where an element's atoms differ by 0.05 e or more.", "A Bader charge is not an oxidation state: in a salt it's usually smaller, and in an alloy it also counts how the atoms share the space.", "Our own script averages the atoms' charges, and gives any maximum of the density on a bond between two like atoms of a non-metal or metalloid to those atoms.", "The remaining notes are on the crystal's structure and ground state.", "The gap in r²SCAN is typically 20 to 30% too narrow, by our tests."], "values": {"mean_charges_e": {"Na": 0.91, "Al": 2.62, "Se": 3.04, "O": -1.2}, "charges_of_unlike_sites_e": {"O1": -1.23, "O2": -1.08, "O3": -1.25}, "mean_basin_volumes_Å3": {"Na": 9.0, "Al": 3.2, "Se": 8.1, "O": 15.3}}, "structure": {"cell": {"a": 8.071, "b": 5.309, "c": 7.074, "beta": 92.5}, "sites": [["Na", "2a", 0, 0, 0], ["Al", "2c", 0, 0, 0.5], ["Se", "4i", 0.3639, 0, 0.7181], ["O", "4i", 0.2288, 0, 0.5375], ["O", "4i", 0.2912, 0, 0.9256], ["O", "8j", 0.0164, 0.2477, 0.3039]], "relaxed_in": "r²SCAN", "starting_structure": "a calculated one, made by putting other elements into a structure from the Materials Project or the Crystallography Open Database and relaxing it with the learned potential PET-OMat"}, "ground_state": {"method": "r²SCAN", "program": "our DFT code", "energy_above_hull_meV_per_atom": 0, "magnetic_order": "none"}, "run_times": {"this_property": ["Our DFT code, r²SCAN single point with Bader charges (12 atoms, 288 k-points): 28 s on 4 vCPUs (Intel Xeon)."]}}